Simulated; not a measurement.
{"material": "amorphous SiO₂/largely crystalline HfO₂ with an oxide layer of La", "family": "dipole layers between amorphous silica and largely crystalline hafnia", "design": {"dopant": "La", "codopant": null, "share": 50}, "added_cations_1e14_per_cm2": {"La": 7.26}, "method": "Learned potentials made this structure. NEP89 quenched the two films, and PET-MAD relaxed them, and then, with every mass set to 25 u, melted the middle of the stack at 5000 K, held it at 3200 K for 4.5 ps, cooled it to 1400 K in 9 ps and then to 100 K, and relaxed it. r²SCAN at 500 eV (PAW, Γ point, dipole correction) then relaxed it for up to 12 steps, towards 0.12 eV/Å. Atoms tagged 0 stayed where the potentials put them, and those tagged 2 moved as one body. The undoped stacks' and crystalline oxides' values were calculated beforehand in the DFT code, with the same PAW files. A threshold shift is the vacuum step of a blank, which is the same stack with a layer of HfO₂, less this stack's.", "check_against_measurements": "This method missed its check: for six elements, differences between mean shifts were 0.32 V off, where 0.25 was allowed and predicting no change gives 0.44. That supports a large change's direction, and not its size. The other quantities are unchecked.", "limits": "There is no silicon channel, gate metal or fixed charge, and the layer was put at the interface by hand. The potentials have no explicit long-range electrostatics. PET-MAD's energies favour large dipoles more than r²SCAN's do, so it probably exaggerates differences between layers. The slab's free faces can set its gap. The melt's height is fixed by an assumed volume for each oxide, which the added thickness mostly repeats.", "note": "This is one small glass. Its step scatters from glass to glass by 0.6 to 1.2 V, depending on the layer, so only the mean of many is a prediction. A state's shares are as the DFT code divides it among the atoms, and another division would give other shares.", "zero_of_the_shifts": "The blank only adds HfO₂ to HfO₂, which should shift nothing, yet its vacuum step lies 0.26 ± 0.05 V from that of the stack with no layer, for an unknown cause. So the zero of these shifts is unsure by about that much, and those from the blank were mostly more negative than the measured ones.", "threshold_shift_of_all_cells_V": {"mean": -0.573, "standard_error": 0.06, "cells": 127, "mean_from_the_stack_with_no_layer": -0.309}, "r2SCAN": {"vacuum_step_hafnia_less_silica_eV": -1.291, "slab_gap_eV": 4.098, "highest_filled_state_shares": {"O": 0.92, "Si": 0.0, "Hf": 0.03, "La": 0.05}, "lowest_empty_state_shares": {"O": 0.4, "Si": 0.0, "Hf": 0.59, "La": 0.01}, "threshold_shift_V": -0.228, "largest_force_left_eV_per_angstrom": 0.113, "dopants": {"La": {"effective_coordination_number": 5.56, "oxygen_bond_angstrom": 2.439, "share_of_its_oxygens_on_Si": 0.42, "share_of_its_oxygens_on_Hf": 0.58}}, "Si_O_Si_bridges": 43, "oxygens_on_one_Si": 10, "O_O_bonds": 0}, "structure_from_the_learned_potentials": {"cell_angstrom": [10.5, 10.5, 30.0], "elements": "O Si O Si O O O Si O O Si Si O O Si Si O Si O Si O O O O O O Si O O Si Si O Si O O O O O O O O O Si O Si Si Si Si O O O O O O O O Si Si O O O O Si Si O O Si O O O O Si O O Hf O Hf O O O O O O O Hf Hf O Hf O O O O O O O O O O O Hf O Hf O O O Hf Hf O Hf O Hf O O O O Hf O O O O O Hf Hf Hf O Hf O Hf O O O O O Hf Hf O Hf Hf Hf O Hf O Hf O O La La O La La O O O La O O O O La O O La O La", "tags": "10011010111001110001011000111001110010000001100101111000100010110011111012112111111111122212211122222221211122212221212122211111222121122221112211111111111111111111", "positions_angstrom": [[6.53, 1.468, 12.357], [8.084, 5.656, 6.836], [2.458, 1.23, 8.033], [3.969, 10.058, 16.83], [4.096, 6.094, 10.148], [4.621, 7.228, 5.741], [2.51, 3.03, 10.123], [8.967, 0.831, 7.421], [4.908, 9.385, 13.215], [5.573, 8.27, 10.693], [3.022, 3.378, 11.641], [7.81, 8.662, 7.038], [7.625, 8.585, 8.671], [8.318, 6.541, 10.948], [3.094, 6.311, 11.395], [6.543, 9.155, 9.751], [8.011, 5.58, 8.465], [2.859, 3.557, 6.003], [8.404, 7.239, 6.509], [8.031, 6.705, 12.531], [5.014, 1.647, 7.479], [0.63, 9.512, 13.42], [1.461, 8.4, 16.355], [6.356, 9.006, 6.406], [0.539, 3.223, 8.201], [4.599, 8.04, 8.205], [6.042, 2.761, 11.398], [9.454, 4.319, 10.354], [6.588, 7.38, 12.844], [5.016, 5.669, 6.155], [3.93, 6.607, 8.631], [7.371, 10.012, 10.826], [1.224, 7.414, 9.436], [2.59, 4.919, 11.98], [9.648, 1.973, 6.472], [4.716, 5.544, 7.733], [0.924, 0.776, 10.881], [10.43, 6.488, 9.189], [6.643, 5.344, 6.071], [5.637, 10.237, 8.994], [2.336, 6.854, 8.389], [2.965, 3.714, 7.615], [6.07, 1.26, 8.626], [7.213, 3.845, 11.645], [5.284, 8.139, 12.293], [10.417, 3.417, 6.682], [4.815, 8.59, 6.675], [9.785, 9.229, 12.606], [9.85, 0.458, 8.715], [9.799, 9.282, 11.002], [8.706, 0.002, 12.982], [2.544, 2.511, 12.886], [1.805, 7.184, 10.958], [3.967, 4.629, 5.408], [7.546, 1.38, 7.979], [0.984, 8.976, 9.28], [7.863, 0.684, 11.753], [3.644, 0.997, 6.89], [3.87, 9.921, 6.46], [9.304, 4.615, 6.451], [4.646, 3.389, 11.762], [1.226, 3.705, 5.7], [9.06, 5.758, 9.708], [8.807, 3.398, 11.512], [8.76, 9.914, 6.633], [3.258, 1.998, 5.644], [0.183, 10.241, 9.942], [9.101, 7.848, 13.106], [5.98, 2.234, 9.889], [8.175, 5.586, 13.647], [9.565, 3.297, 12.894], [2.073, 2.758, 8.567], [10.271, 2.333, 18.778], [3.231, 9.07, 22.77], [9.746, 1.884, 16.64], [3.321, 0.242, 15.49], [1.479, 7.956, 23.055], [5.347, 2.648, 15.046], [0.118, 7.548, 18.54], [3.247, 2.411, 18.629], [8.382, 0.309, 19.878], [0.827, 2.09, 15.549], [4.949, 2.438, 20.931], [3.14, 6.89, 18.416], [3.346, 6.597, 20.384], [10.164, 1.098, 20.464], [6.213, 7.492, 18.449], [10.23, 0.043, 24.158], [8.478, 4.14, 24.584], [4.977, 4.14, 24.592], [1.506, 7.417, 20.895], [8.481, 1.334, 24.533], [1.481, 9.394, 24.582], [4.881, 7.868, 20.945], [4.421, 8.562, 16.334], [8.169, 5.673, 19.652], [10.229, 9.07, 22.769], [8.478, 9.392, 24.584], [4.979, 6.583, 24.534], [3.231, 5.29, 24.16], [10.226, 1.293, 22.574], [3.231, 0.039, 24.161], [1.476, 6.584, 24.527], [8.603, 2.66, 20.924], [1.475, 1.336, 24.531], [10.116, 6.729, 20.331], [1.496, 6.332, 16.936], [8.207, 1.689, 15.428], [6.729, 0.041, 24.16], [3.232, 3.82, 22.769], [8.478, 2.705, 23.058], [8.47, 7.846, 20.904], [6.725, 3.821, 22.771], [3.231, 1.293, 22.578], [4.98, 9.391, 24.588], [1.548, 3.537, 19.203], [6.724, 6.544, 22.578], [7.465, 9.268, 15.901], [6.727, 9.072, 22.768], [1.392, 2.302, 20.887], [10.229, 6.542, 22.574], [8.478, 7.956, 23.058], [6.728, 5.289, 24.162], [0.896, 9.354, 18.018], [2.897, 10.046, 18.066], [4.81, 6.566, 16.973], [5.644, 0.045, 19.812], [8.668, 3.841, 19.132], [1.482, 4.142, 24.584], [3.23, 6.543, 22.577], [4.983, 1.334, 24.536], [0.956, 10.207, 19.914], [8.48, 6.581, 24.528], [4.767, 3.747, 19.263], [6.647, 6.896, 20.32], [10.23, 3.818, 22.769], [4.979, 7.953, 23.059], [1.481, 2.704, 23.057], [10.23, 5.29, 24.157], [2.947, 4.638, 20.087], [6.778, 1.468, 20.502], [10.344, 6.143, 15.969], [4.978, 2.703, 23.061], [6.728, 1.295, 22.576], [3.93, 7.177, 12.5], [2.725, 8.559, 14.441], [3.368, 0.538, 20.274], [8.735, 3.674, 17.154], [6.192, 0.39, 14.772], [0.563, 1.543, 13.141], [5.337, 0.384, 17.104], [9.924, 10.469, 17.358], [4.691, 4.536, 17.429], [7.144, 9.661, 18.091], [6.738, 2.977, 19.084], [6.446, 6.076, 15.936], [0.03, 4.834, 19.766], [5.292, 5.43, 20.209], [3.25, 2.868, 15.978], [3.122, 6.294, 15.716], [8.704, 1.82, 10.981], [7.232, 3.912, 15.15], [1.676, 4.33, 17.364], [8.475, 7.219, 15.551]]}, "structure_after_r2SCAN": {"cell_angstrom": [10.5, 10.5, 30.0], "elements": "O Si O Si O O O Si O O Si Si O O Si Si O Si O Si O O O O O O Si O O Si Si O Si O O O O O O O O O Si O Si Si Si Si O O O O O O O O Si Si O O O O Si Si O O Si O O O O Si O O Hf O Hf O O O O O O O Hf Hf O Hf O O O O O O O O O O O Hf O Hf O O O Hf Hf O Hf O Hf O O O O Hf O O O O O Hf Hf Hf O Hf O Hf O O O O O Hf Hf O Hf Hf Hf O Hf O Hf O O La La O La La O O O La O O O O La O O La O La", "tags": "10011010111001110001011000111001110010000001100101111000100010110011111012112111111111122212211122222221211122212221212122211111222121122221112211111111111111111111", "positions_angstrom": [[6.534, 1.505, 12.324], [8.084, 5.656, 6.836], [2.458, 1.23, 8.033], [3.972, 10.14, 16.743], [4.084, 6.079, 10.142], [4.621, 7.228, 5.741], [2.513, 3.041, 10.118], [8.967, 0.831, 7.421], [4.957, 9.386, 13.162], [5.575, 8.243, 10.662], [3.037, 3.398, 11.631], [7.81, 8.662, 7.038], [7.625, 8.585, 8.671], [8.33, 6.551, 10.924], [3.084, 6.308, 11.386], [6.542, 9.152, 9.747], [8.011, 5.58, 8.465], [2.859, 3.557, 6.003], [8.404, 7.239, 6.509], [8.04, 6.705, 12.503], [5.014, 1.647, 7.479], [0.618, 9.536, 13.368], [1.453, 8.486, 16.255], [6.356, 9.006, 6.406], [0.539, 3.223, 8.201], [4.599, 8.04, 8.205], [6.047, 2.797, 11.368], [9.47, 4.317, 10.306], [6.566, 7.304, 12.81], [5.016, 5.669, 6.155], [3.93, 6.607, 8.631], [7.348, 10.002, 10.845], [1.222, 7.415, 9.432], [2.577, 4.925, 11.989], [9.648, 1.973, 6.472], [4.716, 5.544, 7.733], [0.934, 0.783, 10.858], [10.43, 6.488, 9.189], [6.643, 5.344, 6.071], [5.637, 10.237, 8.994], [2.336, 6.854, 8.389], [2.965, 3.714, 7.615], [6.07, 1.26, 8.626], [7.232, 3.869, 11.593], [5.297, 8.118, 12.26], [10.417, 3.417, 6.682], [4.815, 8.59, 6.675], [9.765, 9.264, 12.566], [9.85, 0.458, 8.715], [9.782, 9.299, 10.966], [8.718, 0.053, 12.94], [2.584, 2.51, 12.874], [1.798, 7.182, 10.952], [3.967, 4.629, 5.408], [7.546, 1.38, 7.979], [0.984, 8.976, 9.28], [7.856, 0.711, 11.713], [3.644, 0.997, 6.89], [3.87, 9.921, 6.46], [9.304, 4.615, 6.451], [4.662, 3.451, 11.728], [1.226, 3.705, 5.7], [9.065, 5.761, 9.697], [8.815, 3.39, 11.448], [8.76, 9.914, 6.633], [3.258, 1.998, 5.644], [0.188, 10.245, 9.929], [9.05, 7.905, 13.071], [5.959, 2.248, 9.87], [8.24, 5.589, 13.606], [9.58, 3.27, 12.82], [2.073, 2.758, 8.567], [10.239, 2.407, 18.665], [3.18, 9.139, 22.65], [9.731, 1.951, 16.557], [3.345, 0.322, 15.395], [1.427, 8.024, 22.935], [5.334, 2.694, 14.95], [0.069, 7.62, 18.417], [3.214, 2.476, 18.511], [8.347, 0.412, 19.771], [0.824, 2.13, 15.484], [4.908, 2.525, 20.816], [3.13, 6.971, 18.31], [3.308, 6.664, 20.274], [10.14, 1.171, 20.346], [6.201, 7.552, 18.351], [10.178, 0.112, 24.038], [8.427, 4.209, 24.464], [4.926, 4.208, 24.471], [1.459, 7.482, 20.774], [8.429, 1.403, 24.413], [1.43, 9.463, 24.462], [4.836, 7.936, 20.828], [4.431, 8.647, 16.251], [8.135, 5.74, 19.544], [10.177, 9.139, 22.648], [8.426, 9.461, 24.464], [4.927, 6.652, 24.414], [3.179, 5.359, 24.04], [10.175, 1.362, 22.453], [3.18, 0.108, 24.04], [1.425, 6.653, 24.407], [8.565, 2.742, 20.812], [1.424, 1.404, 24.41], [10.072, 6.796, 20.207], [1.516, 6.405, 16.816], [8.205, 1.738, 15.349], [6.678, 0.11, 24.04], [3.18, 3.889, 22.649], [8.426, 2.773, 22.938], [8.423, 7.919, 20.781], [6.674, 3.89, 22.65], [3.179, 1.362, 22.458], [4.928, 9.46, 24.467], [1.519, 3.611, 19.07], [6.672, 6.613, 22.458], [7.488, 9.312, 15.844], [6.675, 9.141, 22.648], [1.347, 2.385, 20.771], [10.177, 6.611, 22.454], [8.426, 8.024, 22.938], [6.676, 5.358, 24.042], [0.881, 9.421, 17.918], [2.883, 10.118, 17.958], [4.814, 6.65, 16.871], [5.61, 0.127, 19.726], [8.641, 3.914, 19.026], [1.43, 4.211, 24.464], [3.179, 6.612, 22.456], [4.931, 1.403, 24.416], [0.935, 10.279, 19.816], [8.429, 6.65, 24.408], [4.727, 3.823, 19.14], [6.604, 6.942, 20.222], [10.179, 3.887, 22.649], [4.928, 8.022, 22.939], [1.429, 2.773, 22.936], [10.179, 5.359, 24.037], [2.905, 4.711, 19.957], [6.734, 1.559, 20.388], [10.408, 6.207, 15.8], [4.927, 2.772, 22.94], [6.676, 1.364, 22.456], [3.925, 7.189, 12.473], [2.741, 8.619, 14.355], [3.331, 0.62, 20.156], [8.724, 3.754, 17.054], [6.199, 0.418, 14.715], [0.575, 1.557, 13.122], [5.345, 0.45, 17.032], [9.912, 10.541, 17.285], [4.667, 4.62, 17.321], [7.136, 9.709, 18.034], [6.703, 3.062, 18.966], [6.443, 6.139, 15.851], [0.001, 4.91, 19.639], [5.245, 5.487, 20.125], [3.237, 2.937, 15.826], [3.132, 6.398, 15.592], [8.672, 1.826, 10.894], [7.205, 3.958, 15.086], [1.676, 4.41, 17.249], [8.493, 7.262, 15.51]]}, "run_times": ["melt and quench of 2 cells with the learned potential PET-MAD, 64 runs (164 atoms): 2,375 to 5,383 s each on 4 vCPUs (AMD EPYC, Intel Xeon).", "r²SCAN relaxation, 128 runs (164 atoms): 133 to 978 s each on 16 vCPUs (AMD EPYC, Intel Xeon).", "HSE06 single point, 4 runs (164 atoms): 462 to 799 s each on 16 vCPUs (AMD EPYC, Intel Xeon)."]}